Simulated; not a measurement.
{"formula": "Dy6FeSb2", "space_group": "P-62m", "property": "phonon-limited electrical resistivity", "method": {"name": "An attempt at harmonic phonons and their coupling to each spin's electrons by linear response in PBEsol, without spin–orbit coupling, and then at the Boltzmann equation with the spins held as they came out, whose result our own script scales to the converged plasma energies", "program": "our DFT code"}, "notes": ["Magnons and disorder of the spins are left out. They add to the resistivity and mix the two spins' currents, the more so the nearer the ordering temperature is, which isn't calculated here. The 4f electrons of Dy are held in the core, so their moments neither scatter the carriers here nor count in telling which spin is the majority.", "The second relaxation and the linear response have no dispersion forces.", "These numbers are for spins that are held in order, which can itself make directions differ. If the real crystal orders only below 300 K, or not at all, then at 300 K its current isn't polarised, and any disordered moments may scatter more than the phonons do.", "It's in PBEsol since we don't run r²SCAN's linear response on magnets.", "The remaining notes are on the crystal's structure and ground state.", "Dy is calculated as trivalent, with its 4f electrons held in the core, so their moment and levels are left out. Its PAW file is pslibrary's, regenerated with an added f projector that was set by agreement with VASP.", "r²SCAN puts the magnetic metals Cr, Fe and Co too low in energy beside many of their compounds, so one that has been made can seem unstable, most of all where that element is among its competing phases.", "The ground state's values with spin–orbit coupling are our DFT code's without it, plus the changes that VASP finds in r²SCAN, since our DFT code can't add it with our PAW files that hold 4f electrons in the core.", "r²SCAN+rVV10 can give a metal moments that are too large, or that the real one lacks, and can choose the wrong order."], "caution": "Some of these results are doubtful; see the notes after them.", "structure": {"cell": {"a": 8.176, "c": 4.123}, "sites": [["Dy", "3f", 0.4035, 0, 0], ["Dy", "3g", 0.7623, 0, 0.5], ["Fe", "1a", 0, 0, 0], ["Sb", "2d", "1/3", "2/3", 0.5]], "relaxed_in": "r²SCAN+rVV10", "starting_structure": "a measured one from the Crystallography Open Database"}, "values": {"resistivity_300K_microohm_cm": null}, "ground_state": {"method": "r²SCAN+rVV10", "program": "our DFT code", "energy_above_hull_meV_per_atom": 15, "magnetic_order_without_4f_moments": "ferrimagnetic", "kind_of_order_is_decided_in_this_method": false}, "notes_on_the_results": {"notes": ["No value is given. PBEsol loses or turns 67% of its moments, so the response would be of another state than the ground state's. Either state may be the real one.", "The run's numbers follow all the same. They may be far off.", "Our DFT code relaxed the crystal again in PBEsol, starting from the ground state's magnetic order, where its volume is 4.3% smaller. The moments within its atoms' spheres are 71% below the ground state's, and its net moment is 0.35 μB per formula unit, against the ground state's 0.31. Linear response gave its harmonic phonons and their coupling to each spin's electrons, on a mesh that stands for a supercell 12 Å wide.", "With the spins held as they came out, the Boltzmann equation gives a perfect crystal 247 μΩ cm from phonons at 300 K, as the inverse of its mean conductivity. It is 244 in the plane of a and b, and 253 along c. The mean free path, weighted by the current, is 1.22 nm. That is so short that a real crystal's resistivity would begin to saturate.", "Carriers, in PBEsol: those of the majority spin have a plasma energy of 1.64 eV and 0.61 states per eV per atom, with λ = 1.04 and λ_tr = 1.05. Those of the minority have a plasma energy of 1.41 eV and 0.48 states per eV per atom, with λ = 0.92 and λ_tr = 0.89. λ_tr counts each collision by how much it turns the current.", "By Ziman's formula, each spin's conductivity goes as its plasma energy squared over λ_tr. If only phonons scatter, and no collision flips a spin, the current's spin polarisation is then +7% in the mean over directions, and runs from −5% to +13% with the direction.", "By Drude's formula, the resistivity is scaled from the plasma energies on the Fermi surface's mesh to the converged ones. On half as many points along each axis of that mesh, it differs by up to 3%. For any spin that carries much of the current, the full mesh's density of states is within 3% of the converged one. The phonons' own mesh wasn't refined. At q = (0, 0, 0.5) and q = (0.5, 0, 0.5) in the reciprocal axes of the cell that is given, where a distortion would double the primitive cell, the phonons are merely interpolated, so an instability there could be missed.", "The remaining notes are on the crystal's structure and ground state.", "The magnetic order is undecided, since the lowest states are too close to rank with confidence."], "on_the_method": {"known_error": "It leaves out magnons and disorder of the spins, and in our tests it gave 0.24 to 0.79 times the measured resistivities of seven magnets that are ordered at 300 K, and Fe's current a polarisation of 21%, against 77% measured in a film (arXiv:2412.20531), but no crystal in those tests has 4f moments. Those runs had passed the checks that this one failed."}}, "run_times": {"this_property": ["Our DFT code, PBEsol single point, 3 runs (9 atoms): from 29 s (54 k-points, spin-polarised) to 2.6 min (432 k-points, spin-polarised) on 4 vCPUs (Intel Xeon), summing to 3.6 min.", "Our DFT code, PBEsol relaxation (9 atoms, 225 k-points, spin-polarised, 6 steps): 79 s on 16 vCPUs (Intel Xeon).", "Our DFT code, PBEsol DFPT electron–phonon coupling with its ground state and Boltzmann resistivity (9 atoms, 324 k-points, 12-point q-mesh, 6,144-point fine k- and q-mesh, spin-polarised): 36 min on 60 vCPUs (Intel Xeon).", "Together these used 36 vCPU-hours."]}}